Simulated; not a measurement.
{"formula": "La5Cu4P4O4Cl2", "space_group": "I4/mmm", "property": "plasma frequency and Fermi velocity", "method": {"name": "r²SCAN", "program": "The DFT code and BoltzTraP2 26.3.1", "known_error": "In our tests on 28 metals, its plasma frequencies missed the measured ones by 13% in the median and were mostly too high, most of all in the magnets Fe and FeSn, at 1.7 and 2.6 times the measured."}, "notes": ["BoltzTraP2 interpolated the bands from 7567 irreducible k-points. The sums over the Fermi surface are at 300 K, without spin–orbit coupling. The plasma frequency is Drude's, unscreened. All electrons are taken to have one mean free path λ, which isn't calculated. Correlations that make electrons heavier are left out.", "The remaining notes are on the crystal's structure and ground state.", "r²SCAN binds monovalent Cu in oxides too weakly against divalent Cu and the metal, by about 0.1 eV for each Cu atom in our test against measurement. So it makes Cu₂O unstable against CuO and Cu, though the real one is stable."], "caution": "Some of these results are doubtful; see the notes after them.", "values": {"plasma_frequency_eV": 2.09, "rms_fermi_velocity_1e5_m_per_s": 3.49, "resistivity_times_mean_free_path_1e-16_ohm_m2": 53.7, "lowest_plasma_frequency_eV": 0.05, "highest_plasma_frequency_eV": 2.56, "resistivity_times_mean_free_path_along_best_axis_1e-16_ohm_m2": 35.9, "resistivity_times_mean_free_path_along_worst_axis_1e-16_ohm_m2": null}, "structure": {"cell": {"a": 4.062, "c": 40.925}, "sites": [["La", "2a", 0, 0, 0], ["La", "4e", 0, 0, 0.1939], ["La", "4e", 0, 0, 0.3663], ["Cu", "8g", 0, 0.5, 0.0612], ["P", "4e", 0, 0, 0.0896], ["P", "4e", 0, 0, 0.4725], ["O", "8g", 0, 0.5, 0.1637], ["Cl", "4e", 0, 0, 0.2728]], "relaxed_in": "r²SCAN", "starting_structure": "a calculated one from the Materials Project"}, "ground_state": {"method": "r²SCAN", "program": "dft", "energy_above_hull_meV_per_atom": 2, "magnetic_order": "none"}, "notes_on_the_results": {"notes": ["The plasma frequency is 2.56 eV in the ab plane and 0.05 along c, with a root mean square of 2.09. On their own k-mesh, these sums have 0.24 states per eV and atom at the Fermi level.", "The resistivity times λ is 35.9 × 10⁻¹⁶ Ω m² in the ab plane and 15000 along c, with a harmonic mean of 53.7. A product of over 999 isn't given as a value, since it is only rough, and the k-mesh's noise can make it far too low.", "A plasma frequency under 0.2 eV may be mostly the k-mesh's noise."]}, "run_times": {"this_property": ["r²SCAN single point with band energies, 25 runs (19 atoms, 169 k-points): from 17 s (bands at 35 k-points) to 1.8 min (bands at 841 k-points) on 16 vCPUs (AMD EPYC), summing to 30 min.", "BoltzTraP2, band interpolation and Boltzmann transport, 6 runs (19 atoms, 5 bands): from 3 s (35 irreducible k-points) to 85 s (2,990 irreducible k-points) on 4 vCPUs (AMD EPYC), summing to 1.8 min.", "BoltzTraP2, band interpolation and Boltzmann transport (19 atoms, 5 bands, 7,567 irreducible k-points): 4.2 min on 32 vCPUs (Intel Xeon).", "Together these used 10 vCPU-hours."]}}